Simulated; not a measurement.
{"formula": "CaCuAuP", "space_group": "P4/nmm", "property": "plasma frequency and Fermi velocity", "method": {"name": "r²SCAN", "program": "The DFT code and BoltzTraP2 26.3.1", "known_error": "In our tests on 28 metals, its plasma frequencies missed the measured ones by 13% in the median and were mostly too high, most of all in the magnets Fe and FeSn, at 1.7 and 2.6 times the measured."}, "notes": ["BoltzTraP2 interpolated the bands from 2223 irreducible k-points. The sums over the Fermi surface are at 300 K, without spin–orbit coupling. The plasma frequency is Drude's, unscreened. All electrons are taken to have one mean free path λ, which isn't calculated. Correlations that make electrons heavier are left out."], "structure": {"origin_choice": 2, "cell": {"a": 3.841, "c": 10.163}, "sites": [["Ca", "2c", 0.25, 0.25, 0.2482], ["Cu", "2a", 0.75, 0.25, 0], ["Au", "2b", 0.75, 0.25, 0.5], ["P", "2c", 0.25, 0.25, 0.8631]], "relaxed_in": "r²SCAN", "starting_structure": "a calculated one from the Alexandria database"}, "values": {"plasma_frequency_eV": 4.58, "rms_fermi_velocity_1e5_m_per_s": 6.54, "resistivity_times_mean_free_path_1e-16_ohm_m2": 18.5, "lowest_plasma_frequency_eV": 1.39, "highest_plasma_frequency_eV": 5.53, "resistivity_times_mean_free_path_along_best_axis_1e-16_ohm_m2": 13.0, "resistivity_times_mean_free_path_along_worst_axis_1e-16_ohm_m2": 116}, "ground_state": {"method": "r²SCAN", "program": "dft", "energy_above_hull_meV_per_atom": 71, "magnetic_order": "none"}, "notes_on_the_results": {"notes": ["The plasma frequency is 5.53 eV in the ab plane and 1.39 along c, with a root mean square of 4.58. On their own k-mesh, these sums have 0.35 states per eV and atom at the Fermi level.", "The resistivity times λ is 13.0 × 10⁻¹⁶ Ω m² in the ab plane and 116 along c, with a harmonic mean of 18.5."]}, "run_times": {"this_property": ["r²SCAN single point with band energies, 2 runs (8 atoms, 294 k-points): 18 s (bands at 60 k-points) and 19 s (bands at 140 k-points) on 4 vCPUs (AMD EPYC).", "r²SCAN single point with band energies, 8 runs (8 atoms, 294 k-points): from 9 s (bands at 320 k-points) to 24 s (bands at 845 k-points) on 16 vCPUs (AMD EPYC), summing to 1.8 min.", "BoltzTraP2, band interpolation and Boltzmann transport, 5 runs (8 atoms, 4 bands): from 8 s (60 irreducible k-points) to 55 s (2,223 irreducible k-points) on 4 vCPUs (AMD EPYC), summing to 93 s.", "Together these used 37 vCPU-minutes."]}}